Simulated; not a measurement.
{"formula": "Sr2Pd5P2", "space_group": "P4/mmm", "property": "electric field gradients and quadrupole couplings", "method": {"name": "r²SCAN", "program": "dft", "known_error": "In our tests on 74 crystals, 83 quadrupole couplings of various elements lay typically 10% from the measured ones, and within 25% four times in five, though small ones can be far off."}, "notes": ["The gradients are for atoms at rest. Vzz is the tensor's principal value of largest size. A coupling is the size of eQVzz/h, for the isotope's tabulated quadrupole moment Q (Stone, IAEA, INDC(NDS)-0833, 2021). A site's number counts its element's sites in the structure's order."], "caution": "Some of these results are doubtful; see the notes after them.", "values": {"sites": {"Sr1": {"Vzz_1e21_V_per_m2": 0.91, "asymmetry": 0.0, "Vzz_axis": "along c", "isotope": "87Sr", "quadrupole_coupling_size_MHz": 6.74, "highest_NQR_line_MHz": 1.12}, "Sr2": {"Vzz_1e21_V_per_m2": -3.33, "asymmetry": 0.0, "Vzz_axis": "along c", "isotope": "87Sr", "quadrupole_coupling_size_MHz": 24.6, "highest_NQR_line_MHz": 4.09}, "Pd1": {"Vzz_1e21_V_per_m2": null}, "Pd2": {"Vzz_1e21_V_per_m2": null}, "P": {"Vzz_1e21_V_per_m2": 6.8, "asymmetry": 0.0}}}, "structure": {"cell": {"a": 4.265, "c": 8.873}, "sites": [["Sr", "1a", 0, 0, 0], ["Sr", "1b", 0, 0, 0.5], ["Pd", "1c", 0.5, 0.5, 0], ["Pd", "4i", 0, 0.5, 0.2405], ["P", "2h", 0.5, 0.5, 0.3713]], "relaxed_in": "r²SCAN", "starting_structure": "a guess, made by putting other elements into a known structure and scaling its cell"}, "ground_state": {"method": "r²SCAN", "program": "dft", "energy_above_hull_meV_per_atom": 140, "magnetic_order": "none"}, "notes_on_the_results": {"notes": ["In 10²¹ V/m², Vzz comes out as −4.62 (asymmetry 0.00) at Pd1 and −4.97 (asymmetry 0.48) at Pd2. That isn't given as a value, since it's what is left of large parts that cancel, on which our codes have disagreed.", "At P, a coarser mesh of k-points may change the gradient by up to a quarter, or by 0.04 × 10²¹ V/m² where it is small.", "The remaining notes are on the crystal's structure and ground state.", "Started from a learned potential's guess instead, DFT relaxes the crystal into another form, with space group P4/mmm and 19.62 Å³ per atom, which is 7 meV per atom lower, and which the energy above the hull doesn't count."]}, "run_times": {"this_property": ["r²SCAN single point with electric field gradients (9 atoms, 2,400 k-points): 13 s on 16 vCPUs (AMD EPYC).", "r²SCAN single point with electric field gradients (9 atoms, 1,152 k-points): 28 s on 4 vCPUs (AMD EPYC).", "Together these used 5.3 vCPU-minutes."]}}